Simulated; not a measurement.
{"formula": "SrAg4Sb2", "space_group": "R-3m", "property": "Seebeck coefficient against doping and temperature", "of": {"carriers": "electrons"}, "method": {"name": "Boltzmann equation at a constant relaxation time, on r²SCAN's bands with spin–orbit coupling", "program": "The DFT code and BoltzTraP2 26.3.1", "known_error": "In our tests on six undoped semimetals at 300 K, it had the wrong sign in four, and missed the measured coefficients by 9 to 177 μV/K. In later tests with the DFT code on ScAs and WSi₂, whose bands overlap by over 1 eV, it had the right signs, and missed their small coefficients by up to 7 μV/K. Our only test on a doped crystal whose bands overlap by over 0.1 eV in r²SCAN was Cu₃SbSe₄, which is really a semiconductor, and there it missed measured coefficients by up to 340 μV/K. Our checks add no k-points between the lines that a note describes, so a value can occasionally be off by several times what they show, above all where many bands cross near an edge, as in a supercell."}, "notes": ["Each mass is that of one parabolic band with as many electrons and the same conductivity or Seebeck coefficient. Those are of the electrons alone, and count the undoped crystal's own among them.", "The values without an axis are for grains of all orientations side by side.", "While one sign of carrier conducts, the coefficient depends on how the relaxation time changes with energy, and not on its length. The second set of values has scattering in proportion to the density of states, which in doped crystals missed measurements by more, nearly always falling short, and sometimes had the wrong sign. Among undoped semimetals it had the measured sign in CoSi, NbP, NbAs, TaAs and ScAs, but on r²SCAN's bands not in Fe₂VAl.", "Doping only moves the Fermi level in the static crystal's bands, which is crude at 10²¹ per cm³. Phonon drag and polarons are left out, and whether the crystal can be so doped or so heated isn't calculated."], "caution": "Some of these results are doubtful; see the notes after them.", "values": {"net_doping_per_cm3": [1e+18, 1e+19, 1e+20, 1e+21], "seebeck_coefficient_microvolt_per_K": {"300 K": [-10, -11, -11, -15], "600 K": [-21, -21, -22, -26], "900 K": [-28, -28, -29, -35]}, "seebeck_coefficient_with_scattering_by_density_of_states_microvolt_per_K": {"300 K": [2, 2, 2, -10], "600 K": [4, 4, 2, -17], "900 K": [1, 1, -1, -23]}, "seebeck_coefficient_by_axis_microvolt_per_K": {"a": {"300 K": [2, 2, 1, -8], "600 K": [2, 2, 0, -12], "900 K": [2, 2, 0, -15]}, "c": {"300 K": [-37, -37, -35, -23], "600 K": [-71, -70, -67, -44], "900 K": [-95, -95, -91, -61]}}, "conductivity_over_relaxation_time_1e18_per_ohm_m_s": {"300 K": [92, 92, 94, 120], "600 K": [93, 93, 96, 120], "900 K": [96, 96, 98, 120]}, "conductivity_over_relaxation_time_by_axis_1e18_per_ohm_m_s": {"a": {"300 K": [95, 95, 94, 100], "600 K": [97, 97, 96, 100], "900 K": [99, 99, 99, 110]}, "c": {"300 K": [86, 86, 94, 170], "600 K": [86, 87, 94, 170], "900 K": [88, 89, 95, 160]}}, "undoped_seebeck_coefficient_microvolt_per_K": {"300 K": -10, "600 K": -21, "900 K": -28}, "undoped_seebeck_coefficient_with_scattering_by_density_of_states_microvolt_per_K": {"300 K": 2, "600 K": 4, "900 K": 1}, "undoped_seebeck_coefficient_by_axis_microvolt_per_K": {"a": {"300 K": 2, "600 K": 2, "900 K": 2}, "c": {"300 K": -37, "600 K": -71, "900 K": -95}}, "undoped_conductivity_over_relaxation_time_1e18_per_ohm_m_s": {"300 K": 92, "600 K": 93, "900 K": 96}, "undoped_conductivity_over_relaxation_time_by_axis_1e18_per_ohm_m_s": {"a": {"300 K": 95, "600 K": 97, "900 K": 100}, "c": {"300 K": 86, "600 K": 86, "900 K": 88}}, "undoped_carriers_of_each_sign_per_cm3": {"300 K": 4.9e+20, "600 K": 5.1e+20, "900 K": 5.5e+20}, "fermi_level_above_the_conduction_band_bottom_eV": {"300 K": [0.28, 0.28, 0.3, 0.44], "600 K": [0.27, 0.27, 0.29, 0.44], "900 K": [0.27, 0.27, 0.28, 0.44]}, "conductivity_mass_in_electron_masses": {"300 K": [0.27, 0.27, 0.27, 0.32], "600 K": [0.28, 0.28, 0.28, 0.33], "900 K": [0.29, 0.29, 0.3, 0.34]}, "seebeck_mass_in_electron_masses": {"300 K": [0.84, 0.84, 0.85, 0.93], "600 K": [0.85, 0.85, 0.86, 0.88], "900 K": [0.85, 0.85, 0.86, 0.85]}, "highest_power_factor_over_relaxation_time_1e10_W_per_m_K2_s": {"300 K": 2.8, "600 K": 8.6, "900 K": 15}, "doping_at_that_power_factor_per_cm3": {"300 K": 1e+21, "600 K": 1e+21, "900 K": 1e+21}, "seebeck_coefficient_at_that_power_factor_microvolt_per_K": {"300 K": -15, "600 K": -26, "900 K": -35}, "overlap_of_these_bands_eV": 0.74}, "structure": {"cell": {"a": 4.747, "c": 25.348}, "sites": [["Sr", "3a", 0, 0, 0], ["Ag", "6c", 0, 0, 0.1431], ["Ag", "6c", 0, 0, 0.4359], ["Sb", "6c", 0, 0, 0.2548]], "relaxed_in": "r²SCAN", "starting_structure": "a measured one from the Crystallography Open Database"}, "ground_state": {"method": "r²SCAN", "program": "dft", "energy_above_hull_meV_per_atom": 14, "magnetic_order": "none"}, "notes_on_the_results": {"notes": ["The undoped crystal's own electrons and holes change the coefficient by 10 μV/K or more up to 10²¹ per cm³ at 300 K, up to 10²¹ at 600 K and up to 10²¹ at 900 K, and the second set's often at heavier doping and lower temperature too. Those values hang on the overlap, and on giving electrons and holes the same relaxation time. r²SCAN can close a real gap. HSE06 gives these bands no gap.", "The bands have an overlap of 0.74 eV, against an overlap of 0.63 eV without spin–orbit coupling. A narrow gap or an overlap can change much with the method, and these results with it.", "Within 0.3 eV of their bottom, the conduction bands have minima at the zone-boundary point k = (0, 0.5, 1) (3 valleys). Here k is in the reciprocal axes of the conventional cell. Valleys with a barrier of under 15 meV between them count as one. Where two bands cross, the interpolation can make the crossing look like a valley.", "The sums count the calculated bands' states within 1.2 eV of the band edges, with BoltzTraP2's limit on the Fermi function's argument (fd._FD_XMAX) set to 60. For the second set, our script finds the mean squared velocity at each energy in bins of 0.005 meV, on up to eight randomly shifted k-meshes.", "BoltzTraP2 interpolated the bands from 2,359 k-points that symmetry leaves distinct, and misses further points near the edges by about 1 meV. The crystal's lattice planes lie up to 8.4 Å apart, so each k-point near a band edge was put on a line of 16 across the zone, at right angles to those planes. As a check, the sums were repeated with lines of half as many, and with a Fourier series that is smoother from one line to the next, and on a coarser mesh of the interpolated bands, each time with other random shifts. That changes the given tables of Seebeck coefficients and conductivities by 1% or less, with a coefficient's size taken as at least 86 μV/K and at most 500.", "If the real crystal has a gap, even HSE06 may leave it too narrow or closed, since the structure was relaxed without one, which can move the bonds that set it.", "The undoped values hang on the overlap, and the coefficient above all on the assumption that electrons and holes have the same relaxation time. At 300, 600 and 900 K the two sets disagree even in its sign, so the bands alone don't settle it.", "The highest power factor is sought among the dopings of 10¹⁷ to 10²¹ per cm³ that give the coefficient the carriers' own sign, and leave the Fermi level within 0.5 eV of the overlap. At 300, 600 and 900 K it is still rising at one of those limits. At 300, 600 and 900 K its coefficient is under 100 μV/K in size, so the carriers' own conduction of heat would leave a poor thermoelectric."]}, "run_times": {"this_property": ["r²SCAN+SOC single point with band energies, 4 runs (7 atoms, 392 k-points): from 16 s (bands at 35 k-points) to 44 s (bands at 262 k-points) on 16 vCPUs (AMD EPYC), summing to 2.4 min.", "r²SCAN+SOC single point with band energies, 7 runs (7 atoms, 392 k-points, bands at 236 k-points): 2.4 to 7.4 min each on 4 vCPUs (Intel Xeon), summing to 36 min.", "BoltzTraP2, band interpolation and Boltzmann transport, 4 runs (7 atoms, 8 bands): from 74 s to 2.1 min (both of those: 2,359 irreducible k-points) on 4 vCPUs (AMD EPYC), summing to 7.2 min.", "BoltzTraP2, band interpolation and search for valleys (7 atoms, 8 bands, 713 irreducible k-points): 19 s on 4 vCPUs (Intel Xeon).", "Together these used 3.5 vCPU-hours."]}}